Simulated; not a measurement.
{"formula": "Hf2Au", "space_group": "I4/mmm", "property": "plasma frequency and Fermi velocity", "method": {"name": "r²SCAN", "program": "The DFT code and BoltzTraP2 26.3.1", "known_error": "In our tests on 28 metals, its plasma frequencies missed the measured ones by 13% in the median and were mostly too high, most of all in the magnets Fe and FeSn, at 1.7 and 2.6 times the measured."}, "notes": ["BoltzTraP2 interpolated the bands from 712 irreducible k-points. The sums over the Fermi surface are at 300 K, without spin–orbit coupling. The plasma frequency is Drude's, unscreened. All electrons are taken to have one mean free path λ, which isn't calculated. Correlations that make electrons heavier are left out."], "structure": {"cell": {"a": 3.228, "c": 11.683}, "sites": [["Hf", "4e", 0, 0, 0.338], ["Au", "2a", 0, 0, 0]], "relaxed_in": "r²SCAN", "starting_structure": "a measured one from the Crystallography Open Database"}, "values": {"plasma_frequency_eV": 3.8, "rms_fermi_velocity_1e5_m_per_s": 6.37, "resistivity_times_mean_free_path_1e-16_ohm_m2": 22.2, "lowest_plasma_frequency_eV": 3.21, "highest_plasma_frequency_eV": 4.06, "resistivity_times_mean_free_path_along_best_axis_1e-16_ohm_m2": 19.3, "resistivity_times_mean_free_path_along_worst_axis_1e-16_ohm_m2": 31.6}, "ground_state": {"method": "r²SCAN", "program": "dft", "energy_above_hull_meV_per_atom": 0, "magnetic_order": "none"}, "notes_on_the_results": {"notes": ["The plasma frequency is 4.06 eV in the ab plane and 3.21 along c, with a root mean square of 3.80.", "The resistivity times λ is 19.3 × 10⁻¹⁶ Ω m² in the ab plane and 31.6 along c, with a harmonic mean of 22.2."]}, "run_times": {"this_property": ["r²SCAN single point with band energies, 5 runs (3 atoms, 800 k-points): from 7 s (bands at 108 k-points) to 14 s (bands at 712 k-points) on 4 vCPUs, summing to 51 s.", "BoltzTraP2, band interpolation and Boltzmann transport, 3 runs (3 atoms, 3 bands): from 6 s (108 irreducible k-points) to 8 s (712 irreducible k-points) on 4 vCPUs (AMD EPYC), summing to 20 s.", "Together these used 4.7 vCPU-minutes."]}}